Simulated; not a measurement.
{"material": "amorphous Hf₉₅Nb₅ oxide", "nominal_atomic_percent": {"Hf": 31.4, "Nb": 1.65, "O": 66.94}, "how_its_cells_were_made": "The learned potential PET-MAD-S 1.6 cooled 6 melts of about 100 atoms (starting temperature 4200 to 4500 K) at 92 to 99 K/ps, with its pressure corrected to DFT's, to 45% of their starting temperature, and then to 300 K in a few ps. VASP, in r²SCAN+rVV10 without spin, then relaxed each glass's atoms and volume at 0 K. Springs kept the hot anions from pairing. So fast a quench leaves more disorder than a real glass has, and the composition may really crystallise or unmix.", "cell": "Number 1 of 6. One cell's values scatter about the glass's.", "atoms_in_the_cell": {"Hf": 31, "Nb": 2, "O": 67}, "structure": {"method": "A learned potential's quench, last relaxed in r²SCAN+rVV10 by our DFT code.", "cubic_cell_side_angstrom": 10.564, "positions_angstrom": {"Hf": [[5.13, 6.28, 7.27], [2.28, 8.08, 7.38], [10.56, 5.77, 9.87], [7.69, 4.69, 5.57], [4.4, 1.9, 1.48], [1.76, 3.96, 1.68], [5.4, 9.58, 7.08], [10.02, 8.3, 4.42], [2.2, 6.15, 4.58], [5.53, 5.38, 3.15], [4.37, 9.11, 3.18], [9.06, 10.04, 1.88], [7.55, 4.5, 9.06], [10.42, 3.45, 6.81], [10.22, 1.96, 10.03], [1.52, 0.52, 1.97], [6.01, 1.51, 4.37], [9.68, 5.11, 3.21], [2.7, 0.82, 8.34], [4.07, 9.34, 10.41], [1.66, 7.68, 1.79], [5.43, 2.4, 7.41], [0.11, 9.09, 9.48], [2.75, 3.04, 4.77], [3.86, 5.67, 0.18], [9.39, 1.89, 4.28], [2.36, 4.16, 8.3], [9.18, 10.32, 6.97], [7.03, 7.83, 4.72], [7.27, 0.47, 9.74], [7.48, 2.78, 1.72]], "Nb": [[7.53, 7.96, 9.0], [1.58, 0.15, 5.56]], "O": [[8.4, 9.01, 5.65], [8.68, 4.44, 7.27], [0.86, 2.0, 5.01], [7.75, 0.9, 3.26], [0.71, 10.1, 7.4], [9.69, 4.03, 5.0], [1.85, 4.77, 10.16], [2.56, 5.84, 1.81], [6.12, 1.39, 0.63], [9.3, 1.73, 6.48], [1.09, 2.3, 8.45], [6.99, 2.28, 8.71], [2.62, 2.24, 2.78], [0.49, 4.93, 8.04], [4.25, 8.07, 8.06], [8.32, 8.63, 3.14], [8.43, 9.22, 10.55], [0.45, 6.73, 3.43], [10.27, 10.34, 5.05], [1.03, 2.28, 0.82], [8.78, 6.52, 4.83], [2.23, 9.57, 9.22], [9.47, 3.74, 9.67], [1.12, 7.95, 5.64], [6.34, 6.31, 9.0], [0.27, 10.46, 0.43], [4.71, 0.35, 8.54], [1.9, 4.19, 6.22], [3.74, 2.68, 8.45], [2.71, 9.41, 1.66], [2.37, 10.36, 3.97], [3.73, 4.85, 4.09], [4.68, 0.65, 3.16], [6.14, 4.34, 7.3], [4.7, 2.8, 5.41], [8.64, 6.33, 9.57], [5.73, 3.04, 2.79], [5.41, 5.8, 1.28], [9.21, 8.45, 8.16], [8.58, 1.32, 0.65], [9.36, 0.49, 8.93], [3.26, 0.8, 0.21], [3.71, 3.68, 0.88], [0.26, 9.09, 2.64], [2.96, 7.66, 3.56], [3.12, 9.84, 6.64], [0.23, 7.62, 0.36], [9.24, 3.17, 2.66], [3.91, 5.36, 8.68], [7.12, 4.03, 0.34], [6.02, 0.84, 6.28], [5.21, 9.32, 1.45], [0.97, 7.33, 8.64], [3.2, 7.55, 0.12], [7.54, 4.99, 3.26], [7.29, 10.05, 7.92], [6.59, 7.8, 7.04], [7.45, 2.83, 4.97], [6.07, 9.01, 9.68], [10.49, 5.08, 1.33], [5.66, 7.42, 3.29], [1.26, 4.37, 3.64], [3.25, 6.55, 6.32], [2.7, 1.57, 6.38], [5.5, 9.26, 5.02], [10.3, 0.9, 2.77], [6.09, 5.98, 5.33]]}}, "density": {"method": "The volume that VASP's r²SCAN+rVV10 gave after the learned potential's quench.", "known_error": "It was 4% from the measured density (root mean square) in 45 oxide glasses and dense films.", "g_per_cm3": 9.57}, "thermal_conductivity": {"method": "Calculated by the harmonic theory of Allen and Feldman, in r²SCAN+rVV10 without spin, by our plane-wave PAW DFT code. That relaxed the cell's atoms again at its volume, to 0.003 eV/Å, and found its force constants by perturbation theory, at 500 eV and Γ. They were interpolated to 4×4×4 wavevectors, with the long-ranged forces of the Born charges. A mode's diffusivity sums its couplings to the others by the heat flux, and we gave that sum's delta function a Gaussian's standard deviation of 1.2 meV, which is four spacings of the lower half of the modes. The modes have Bose–Einstein statistics, and the structure is frozen at every temperature. Anharmonicity, the long free paths of sound waves, any electrons' heat and a film's interfaces are left out.", "known_error": "It usually reads low, and it failed its check on films. For about 55 bulk oxide glasses at room temperature, it gave a median 0.8 of the measured value, and 0.65 to 1.1 for eight in ten. About a quarter of those were measured as diffusivities, which we multiplied by our own heat capacities. For 19 oxide and nitride films the median was 0.8 too, but that range was 0.5 to 1.6, and it predicted the changes between one laboratory's films no better than assuming none. In–Zn and In–Ga–Zn oxides read 0.45 to 0.75, and no oxide of Hf or Zr could be checked. Other temperatures are nearly unchecked, and the cold values can be much lower still, as Si₃N₄'s was at 100 K.", "at_300_k_w_per_m_k": 0.942, "along_x_y_and_z_at_300_k_w_per_m_k": [0.948, 0.954, 0.924], "by_temperature_w_per_m_k": {"100 K": 0.441, "150 K": 0.622, "200 K": 0.763, "250 K": 0.867, "300 K": 0.942, "400 K": 1.04, "500 K": 1.09, "600 K": 1.12}}, "dielectric_response": {"method": "Perturbation theory in r²SCAN+rVV10 by our DFT code, on a shifted 2×2×2 mesh, with the ions' part from the harmonic modes at Γ. One soft mode can dominate that part in a cell.", "known_error": "These weren't themselves checked against measurements. In 356 oxide cells both constants were a median 2% above those of a method in VASP, whose static constant erred by about 25% against measured oxides. That one was 1.6 to 1.8 times too high for five of nine films with much La or Zr, and only 0.4 to 0.6 of the four highest measured constants, those of Nb₂O₅, SrTa₂O₆, LaLuO₃ and a bismuth borate.", "electronic_dielectric_constant": 4.64, "static_dielectric_constant": 22.7, "mean_born_charges_e": {"Hf": 5.09, "Nb": 5.55, "O": -2.52}}, "run_times": ["r²SCAN+rVV10 relaxation, perturbation theory with a field and Allen–Feldman sums in our DFT code (100 atoms): 829 s on 16 vCPUs (AMD EPYC)."]}